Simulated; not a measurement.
{"formula": "SrYCuTe3", "space_group": "P2_1/m", "property": "band gap under pressure", "method": {"name": "r²SCAN+rVV10, from cells of slightly less and more volume with the shape and atoms relaxed, at 0 K", "program": "dft", "known_error": "In our tests of r²SCAN on nine mostly stiff crystals without moments, the gap's dE/d ln V was on average 1.0 eV from the measured one and its dE/dP 7 meV per GPa, though a soft crystal's error per GPa can be many times that."}, "notes": ["The slopes leave out spin–orbit coupling, which can change them.", "The remaining notes are on the crystal's structure and ground state.", "r²SCAN+rVV10 puts Cu's and Ag's filled d levels too high, so such a compound's gap is typically 0.6 to 1.1 eV too narrow, and can close."], "structure": {"cell": {"a": 9.071, "b": 4.318, "c": 9.628, "beta": 103.74}, "sites": [["Sr", "2e", 0.1855, 0.25, 0.2452], ["Y", "2e", 0.674, 0.25, 0.1634], ["Cu", "2e", 0.0746, 0.25, 0.577], ["Te", "2e", 0.0977, 0.25, 0.8628], ["Te", "2e", 0.5643, 0.25, 0.8312], ["Te", "2e", 0.7755, 0.25, 0.484]], "relaxed_in": "r²SCAN+rVV10", "starting_structure": "a calculated one from the Alexandria database"}, "values": {"gap_slope_with_pressure_meV_per_GPa": -28.6, "gap_slope_with_log_volume_eV": 1.17, "least_direct_gap_slope_with_log_volume_eV": 1.17, "hydrostatic_bulk_modulus_GPa": 40.9}, "ground_state": {"method": "r²SCAN+rVV10", "program": "dft", "energy_above_hull_meV_per_atom": 15, "band_gap_eV": 0.56, "band_gap_with_spin_orbit_eV": 0.49, "magnetic_order": "none"}, "notes_on_the_results": {"notes": ["With 2% less and more volume (steps of 0.02 in ln V), and the shape and atoms relaxed, the pressure changes by +0.85 and −0.78 GPa, which is a bulk modulus of 40.9 GPa. Each 1% of volume changes a by 0.42%, b by 0.24% and c by 0.34%, and the angles too.", "The r²SCAN+rVV10 gap changes by −24 meV when squeezed and by +23 meV when stretched, so dE/d ln V is 1.17 eV and dE/dP is −28.6 meV per GPa.", "The gap stays direct, so the least direct gap has nearly the same slope.", "The remaining notes are on the crystal's structure and ground state.", "The crystal lies 15 meV per atom above another structure of this formula, one from our own calculations in space group Cmcm."]}, "run_times": {"this_property": ["r²SCAN+rVV10 relaxation in a fixed cell, 9 runs (12 atoms, 100 k-points): from 11 s (3 steps) to 56 s (6 steps) on 16 vCPUs, summing to 4.2 min.", "r²SCAN+rVV10 single point with band energies, 3 runs (12 atoms, 72 k-points, bands at 32 k-points): 8 to 28 s each on 16 vCPUs, summing to 47 s.", "Together these used 81 vCPU-minutes."]}}